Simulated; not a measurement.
{"formula": "SrCa2MgAu4", "space_group": "R-3m", "property": "Mössbauer parameters", "of": {"nucleus": "197Au"}, "method": {"name": "r²SCAN", "program": "dft", "known_error": "Those of linear gold(I) were 11 to 38% too small, and those of square-planar gold(III) up to 1.9 mm/s off, most of all where the measured one is near zero."}, "notes": ["Spin–orbit coupling is left out, which can move the gradients at and beside Au. In our tests it moved some heavy elements' by next to nothing, and Bi's in Bi₂Se₃ by over half.", "The line was fitted to shifts from −1.47 to +2.45 mm/s, so one outside that range may be further off."], "values": {"sites": {"Au1": {"isomer_shift_mm_per_s": null, "quadrupole_splitting_mm_per_s": 1.9, "Vzz_1e21_V_per_m2": 17.9, "asymmetry": 0, "Vzz_axis": "along c (along its bonds to Ca and Sr)"}, "Au2": {"isomer_shift_mm_per_s": null, "quadrupole_splitting_mm_per_s": -0.94, "Vzz_1e21_V_per_m2": -8.83, "asymmetry": 0, "Vzz_axis": "along c (towards a neighbouring Mg)"}}}, "structure": {"cell": {"a": 5.043, "c": 25.701}, "sites": [["Sr", "3a", 0, 0, 0], ["Ca", "6c", 0, 0, 0.2413], ["Mg", "3b", 0, 0, 0.5], ["Au", "6c", 0, 0, 0.1264], ["Au", "6c", 0, 0, 0.3927]], "relaxed_in": "r²SCAN", "starting_structure": "a calculated one from the Alexandria database"}, "ground_state": {"method": "r²SCAN", "program": "dft", "energy_above_hull_meV_per_atom": 69, "magnetic_order": "none"}, "notes_on_the_results": {"notes": ["The parameters are for atoms at rest. Velocities are for the γ ray of 77.3 keV. The splitting has the sign of eQVzz, for the ground level's tabulated quadrupole moment Q of +547 mb (Stone, IAEA, INDC(NDS)-0833, 2021). A site's number counts its element's sites in the structure's order.", "At Au1 the isomer shift comes out as +5.71 mm/s.", "At Au2 the isomer shift comes out as +6.95 mm/s.", "By Löwdin's projections in the DFT code, Au1's d orbitals hold 9.73 electrons, and dxy + dx²−y² − (dxz + dyz)/2 − dz² is +0.01, with z along the axis of Vzz; Au2's d orbitals hold 9.73 electrons, and dxy + dx²−y² − (dxz + dyz)/2 − dz² is −0.02, with z along the axis of Vzz. These counts move charge from anions to cations, so they compare only between sites with like neighbours, and to about 0.03 electron. A positive imbalance makes Vzz more positive, but uneven p orbitals, which aren't counted, often outweigh it.", "The isomer shift is against a source in Pt, from the density at the nucleus by a straight line that is fitted to the measured shifts of 12 sites. It misses those by nearly a fifth of their range, so the shift isn't given as a value."]}, "run_times": {"this_property": ["r²SCAN single point with electric field gradients (8 atoms, 2,048 k-points): 53 s on 4 vCPUs (Intel Xeon).", "r²SCAN single point with electric field gradients on a coarser k-mesh as a check (8 atoms, 1,323 k-points): 40 s on 4 vCPUs (Intel Xeon).", "r²SCAN single point (8 atoms, 500 k-points): 17 s on 4 vCPUs (AMD EPYC).", "Together these used 7.3 vCPU-minutes."]}}